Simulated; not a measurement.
{"formula": "Hf3TiN4", "space_group": "Pm-3m", "property": "phonon-limited electrical resistivity", "method": {"name": "An attempt at harmonic phonons and their coupling to the electrons by linear response in r²SCAN, without spin–orbit coupling, and then at the Boltzmann equation, whose result our own script scales to the converged plasma energy", "program": "dft", "known_error": "In our tests it gave 0.35 to 1.6 times the measured resistivities of 37 compounds, and typically 0.85 times."}, "notes": ["The resistivity is the ordered model's. Scattering by disorder is left out, and can far outweigh the phonons', so the disordered alloy's may be many times higher.", "The DFT code relaxed the crystal again in r²SCAN, where its volume is the same. Linear response gave its harmonic phonons and their coupling to the electrons, on a mesh that stands for a supercell 13 Å wide. The electrons' smearing of 0.4 eV, with which the phonons were calculated, can hide a weak charge-density wave."], "caution": "Some of these results are doubtful; see the notes after them.", "structure": {"cell": {"a": 4.469}, "sites": [["Hf", "3c", 0, 0.5, 0.5], ["Ti", "1a", 0, 0, 0], ["N", "1b", 0.5, 0.5, 0.5], ["N", "3d", 0.5, 0, 0]], "relaxed_in": "r²SCAN", "starting_structure": "an ordered model of a disordered alloy, made by putting other elements into a structure from the Materials Project or the Crystallography Open Database and relaxing it with the learned potential PET-OMat"}, "values": {"resistivity_300K_microohm_cm": null}, "ground_state": {"method": "r²SCAN", "program": "dft", "energy_above_hull_meV_per_atom": 42, "magnetic_order": "antiferromagnetic"}, "notes_on_the_results": {"notes": ["No value is given. The ground state has moments, which a run in PBEsol didn't keep, and this calculation is of the crystal without them.", "The run's numbers follow all the same. They may be far off.", "By the Boltzmann equation, phonons give a perfect crystal 22.0 μΩ cm at 300 K.", "Carriers, in r²SCAN: a plasma energy of 8.30 eV, 0.36 states per eV per atom at the Fermi level, and a root mean square speed of 0.90 × 10⁶ m/s.", "Scattering: λ = 1.04, and λ_tr = 1.44 with each collision counted by how much it turns the current. Half of λ_tr comes from phonons under 17.4 meV. The lifetime, by Drude's formula, is 3.24 fs.", "In μΩ cm, the resistivity is 1207 λ_tr over the square of the plasma energy in eV, times 0.91 for how fully 300 K excites the phonons, and times 0.96 for the rest: the current favours the states that scatter least, and the bands change within kT of the Fermi level. With only the temperature and the phonons' excitation changed, as in Ziman's formula, it rises by 0.390% per K at 300 K, and falls to 3.1 μΩ cm at 77 K, where that formula errs high. Half of the resistivity at 77 K comes from phonons under 15.1 meV.", "The mean free path, weighted by the current, is 3.12 nm. A square wire 8 nm wide along an edge of the cubic cell would have 27.5 μΩ cm, if its walls scatter every electron diffusely. Wires in other directions may differ: in our two tests on cubic metals, they gave up to 7% more in NiAl, and about twice as much in ReO₃.", "By Drude's formula, the resistivity is scaled from the plasma energy on the Fermi surface's mesh to the converged one. The mean free path isn't scaled, and its change with the mesh isn't given. With an eighth of the points on the mesh for the Fermi surface, the resistivity comes out 7% lower, and the wire's differs by 9%. That is usually mostly the coarser mesh's own error, and no error bar. The full mesh's density of states is within 3% of the converged one. The phonons' own mesh wasn't refined. The phonons were calculated directly at none of the wavevectors that would double the primitive cell, so an instability there could be missed.", "The remaining notes are on the crystal's structure and ground state.", "Only some starts reach its moments, and DFT often gives such a metal moments that the real one lacks, so this one's may not be real.", "Relaxing the crystal in its magnetic order failed or led to another order, so its structure is not its own minimum."]}, "run_times": {"this_property": ["r²SCAN single point, 2 runs (8 atoms): 6 s (5×5×5 k-mesh) and 7 s (11×11×11 k-mesh) on 4 vCPUs (AMD EPYC).", "r²SCAN relaxation (8 atoms, 500 k-points, 2 steps): 4 s on 4 vCPUs (AMD EPYC).", "r²SCAN DFPT electron–phonon coupling with its ground state, Boltzmann resistivity and Eliashberg equations (8 atoms, 6×6×6 k-mesh, 3×3×3 q-mesh, 18×18×18 fine k- and q-mesh): 34 min on 16 vCPUs (AMD EPYC).", "Together these used 9.0 vCPU-hours."]}}